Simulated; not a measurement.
{"material": "amorphous SiO₂/largely crystalline HfO₂ with an oxide layer of 75% Ca and 25% Nb", "family": "dipole layers between amorphous silica and largely crystalline hafnia", "design": {"dopant": "Nb", "codopant": "Ca", "share": 75}, "added_cations_1e14_per_cm2": {"Ca": 5.44, "Nb": 1.81}, "method": "Learned potentials made this structure. NEP89 quenched the two films, and PET-MAD relaxed them, and then, with every mass set to 25 u, melted the middle of the stack at 5000 K, held it at 3200 K for 4.5 ps, cooled it to 1400 K in 9 ps and then to 100 K, and relaxed it. r²SCAN at 500 eV (PAW, Γ point, dipole correction) then relaxed it for up to 12 steps, towards 0.12 eV/Å. Atoms tagged 0 stayed where the potentials put them, and those tagged 2 moved as one body. The undoped stacks' and crystalline oxides' values were calculated beforehand in the DFT code, with the same PAW files. A threshold shift is the vacuum step of a blank, which is the same stack with a layer of HfO₂, less this stack's.", "check_against_measurements": "This method missed its check: for six elements, differences between mean shifts were 0.32 V off, where 0.25 was allowed and predicting no change gives 0.44. That supports a large change's direction, and not its size. The other quantities are unchecked. No measured shift was compared for Ca. No measured shift was compared for Nb.", "limits": "There is no silicon channel, gate metal or fixed charge, and the layer was put at the interface by hand. The potentials have no explicit long-range electrostatics. PET-MAD's energies favour large dipoles more than r²SCAN's do, so it probably exaggerates differences between layers. The slab's free faces can set its gap. The melt's height is fixed by an assumed volume for each oxide, which the added thickness mostly repeats.", "note": "This is one small glass. Its step scatters from glass to glass by 0.6 to 1.2 V, depending on the layer, so only the mean of many is a prediction. A state's shares are as the DFT code divides it among the atoms, and another division would give other shares.", "zero_of_the_shifts": "The blank only adds HfO₂ to HfO₂, which should shift nothing, yet its vacuum step lies 0.26 ± 0.05 V from that of the stack with no layer, for an unknown cause. So the zero of these shifts is unsure by about that much, and those from the blank were mostly more negative than the measured ones.", "threshold_shift_of_all_cells_V": {"mean": -0.777, "standard_error": 0.077, "cells": 128, "mean_from_the_stack_with_no_layer": -0.513}, "r2SCAN": {"vacuum_step_hafnia_less_silica_eV": -0.874, "slab_gap_eV": 4.281, "highest_filled_state_shares": {"O": 0.94, "Si": 0.02, "Hf": 0.01, "Nb": 0.0, "Ca": 0.02}, "lowest_empty_state_shares": {"O": 0.36, "Si": 0.0, "Hf": 0.1, "Nb": 0.51, "Ca": 0.04}, "threshold_shift_V": -0.092, "largest_force_left_eV_per_angstrom": 0.605, "dopants": {"Ca": {"effective_coordination_number": 4.92, "oxygen_bond_angstrom": 2.349, "share_of_its_oxygens_on_Si": 0.38, "share_of_its_oxygens_on_Hf": 0.54}, "Nb": {"effective_coordination_number": 4.37, "oxygen_bond_angstrom": 1.907, "share_of_its_oxygens_on_Si": 0.2, "share_of_its_oxygens_on_Hf": 0.6}}, "Si_O_Si_bridges": 46, "oxygens_on_one_Si": 5, "O_O_bonds": 0}, "HSE06_on_that_structure": {"vacuum_step_hafnia_less_silica_eV": -0.944, "slab_gap_eV": 5.433}, "structure_from_the_learned_potentials": {"cell_angstrom": [10.5, 10.5, 29.0], "elements": "O Si Si Si O O O Si O O O O O O O Si O O Si Si O O Si O O Si O O Si O Si O Si O Si O O O Si O O O O O Si Si O O O Si O O O O Si O O Si O O O O O Si O Si O Si Si Si O O O O Hf O O O Hf Hf O Hf O Hf Hf O O Hf O O O O Hf O O O O Hf Hf O O O Hf O O Hf O O O O Hf O Hf Hf O O Hf Hf Hf O O O O O O O O O Hf O O Hf Hf Hf Hf O O O O Hf O O O O O O Nb Ca O Ca Ca O Ca O Ca O Nb O O Ca O O O", "tags": "0001010110010101001110110111000101111000000100001001010101111010110001011212121111122222121211121222222211212221121212112122121111212212112221111111111111111111111", "positions_angstrom": [[7.743, 0.365, 5.734], [9.655, 6.299, 8.352], [7.18, 1.645, 6.609], [8.043, 6.404, 11.07], [1.966, 5.513, 5.936], [2.673, 3.893, 9.851], [10.245, 7.582, 7.567], [2.807, 9.496, 10.428], [2.285, 0.492, 10.94], [6.762, 8.245, 5.539], [7.498, 1.3, 8.187], [10.36, 10.277, 10.691], [8.402, 5.485, 7.702], [6.205, 9.553, 12.766], [0.429, 5.288, 8.274], [10.242, 9.451, 12.089], [3.124, 0.401, 6.96], [3.268, 7.054, 7.698], [1.35, 7.182, 12.077], [2.68, 4.45, 11.364], [6.647, 5.573, 10.869], [9.973, 4.476, 5.982], [5.137, 6.057, 11.23], [5.025, 7.242, 12.35], [5.882, 6.712, 7.527], [9.162, 4.63, 13.377], [7.541, 7.922, 11.202], [7.248, 10.274, 10.323], [1.796, 0.036, 7.83], [5.55, 1.588, 6.409], [4.544, 6.226, 8.285], [2.236, 8.248, 11.237], [3.195, 3.532, 8.376], [9.134, 6.417, 9.88], [0.397, 3.027, 12.646], [0.63, 1.952, 13.825], [8.774, 4.88, 14.918], [1.057, 1.199, 8.724], [6.973, 10.341, 8.736], [4.412, 6.795, 5.4], [4.245, 4.676, 7.902], [9.366, 8.758, 5.548], [4.045, 2.17, 8.485], [4.226, 4.834, 11.763], [7.913, 9.271, 6.128], [8.308, 4.665, 6.305], [7.144, 5.593, 5.501], [2.264, 9.379, 8.876], [2.158, 3.31, 12.373], [2.872, 6.86, 6.12], [5.365, 10.351, 8.378], [4.532, 6.6, 9.839], [7.734, 9.245, 7.777], [4.338, 9.486, 11.006], [6.051, 6.814, 5.915], [0.315, 2.36, 11.078], [7.751, 3.126, 6.279], [7.415, 9.427, 11.689], [0.852, 9.853, 13.189], [5.809, 3.658, 15.758], [10.348, 7.841, 11.839], [1.903, 3.441, 7.364], [8.545, 5.85, 12.499], [0.908, 4.65, 6.842], [1.728, 5.773, 11.388], [4.716, 8.854, 12.494], [0.64, 10.018, 6.859], [0.274, 8.526, 6.368], [4.538, 0.976, 7.527], [0.826, 1.058, 10.336], [1.712, 7.989, 5.73], [8.713, 9.777, 12.632], [8.716, 7.601, 19.569], [2.142, 5.797, 21.779], [9.972, 2.295, 19.438], [10.115, 2.302, 21.572], [8.423, 5.752, 17.832], [2.142, 9.298, 21.782], [4.603, 2.23, 19.495], [4.614, 5.765, 19.425], [6.608, 0.624, 16.19], [9.84, 5.861, 19.436], [0.743, 7.533, 19.92], [3.608, 9.296, 23.179], [6.272, 0.553, 22.077], [7.388, 2.305, 21.78], [4.86, 5.803, 21.595], [6.272, 7.551, 22.078], [5.985, 5.727, 17.918], [4.903, 0.55, 23.552], [10.103, 8.447, 15.308], [7.718, 4.053, 23.596], [9.868, 9.318, 19.434], [6.012, 4.083, 19.957], [0.74, 4.102, 19.803], [7.385, 9.303, 21.782], [3.219, 5.86, 17.909], [3.608, 2.296, 23.179], [8.865, 2.302, 23.16], [10.157, 7.552, 23.527], [7.717, 0.554, 23.595], [10.113, 5.801, 21.572], [3.607, 5.797, 23.177], [4.86, 9.302, 21.596], [3.485, 7.551, 19.73], [2.056, 0.443, 18.099], [2.46, 7.546, 23.596], [3.784, 9.234, 13.74], [2.46, 4.047, 23.595], [4.903, 7.548, 23.552], [1.028, 0.547, 22.06], [3.704, 1.845, 17.483], [2.066, 7.578, 18.23], [1.028, 4.046, 22.057], [3.433, 0.555, 19.679], [2.46, 0.546, 23.6], [7.347, 4.056, 18.385], [8.865, 5.8, 23.16], [1.929, 4.258, 18.034], [3.509, 3.901, 19.42], [10.158, 4.048, 23.528], [2.189, 7.72, 16.115], [10.155, 0.551, 23.528], [4.903, 4.05, 23.554], [6.006, 7.508, 19.864], [4.861, 2.303, 21.596], [6.018, 0.536, 19.94], [8.466, 9.373, 17.724], [4.598, 9.286, 19.529], [0.79, 9.291, 18.033], [2.143, 2.295, 21.782], [7.2, 7.572, 18.122], [1.027, 7.548, 22.058], [8.864, 9.301, 23.16], [7.283, 0.525, 18.256], [7.387, 5.802, 21.78], [8.764, 0.576, 19.654], [8.744, 4.057, 19.78], [7.718, 7.551, 23.594], [6.272, 4.052, 22.078], [10.113, 9.301, 21.572], [0.945, 2.212, 17.972], [0.774, 0.55, 19.887], [0.671, 5.953, 17.89], [8.636, 2.392, 17.792], [4.312, 1.286, 14.769], [1.302, 8.931, 14.953], [2.615, 1.064, 13.34], [1.511, 4.048, 16.153], [6.747, 5.639, 15.454], [0.627, 5.887, 15.333], [6.707, 7.787, 16.046], [4.662, 9.151, 15.942], [1.602, 7.244, 13.662], [0.031, 2.475, 15.846], [5.954, 9.34, 18.055], [5.194, 1.998, 16.151], [3.355, 9.281, 17.852], [9.105, 3.163, 12.714], [8.057, 9.372, 15.283], [1.733, 0.052, 15.875], [0.31, 4.652, 13.32], [6.114, 2.328, 18.122]]}, "structure_after_r2SCAN": {"cell_angstrom": [10.5, 10.5, 29.0], "elements": "O Si Si Si O O O Si O O O O O O O Si O O Si Si O O Si O O Si O O Si O Si O Si O Si O O O Si O O O O O Si Si O O O Si O O O O Si O O Si O O O O O Si O Si O Si Si Si O O O O Hf O O O Hf Hf O Hf O Hf Hf O O Hf O O O O Hf O O O O Hf Hf O O O Hf O O Hf O O O O Hf O Hf Hf O O Hf Hf Hf O O O O O O O O O Hf O O Hf Hf Hf Hf O O O O Hf O O O O O O Nb Ca O Ca Ca O Ca O Ca O Nb O O Ca O O O", "tags": "0001010110010101001110110111000101111000000100001001010101111010110001011212121111122222121211121222222211212221121212112122121111212212112221111111111111111111111", "positions_angstrom": [[7.743, 0.365, 5.734], [9.655, 6.299, 8.352], [7.18, 1.645, 6.609], [8.018, 6.413, 11.059], [1.966, 5.513, 5.936], [2.694, 3.844, 9.854], [10.245, 7.582, 7.567], [2.834, 9.522, 10.409], [2.29, 0.496, 10.936], [6.762, 8.245, 5.539], [7.498, 1.3, 8.187], [10.362, 10.26, 10.645], [8.402, 5.485, 7.702], [6.235, 9.544, 12.738], [0.429, 5.288, 8.274], [10.281, 9.417, 12.031], [3.124, 0.401, 6.96], [3.268, 7.054, 7.698], [1.397, 7.156, 11.947], [2.679, 4.425, 11.349], [6.625, 5.577, 10.891], [9.973, 4.476, 5.982], [5.113, 6.07, 11.235], [5.015, 7.269, 12.338], [5.882, 6.712, 7.527], [9.177, 4.646, 13.266], [7.535, 7.939, 11.11], [7.26, 10.307, 10.318], [1.796, 0.036, 7.83], [5.55, 1.588, 6.409], [4.544, 6.226, 8.285], [2.294, 8.229, 11.153], [3.195, 3.532, 8.376], [9.131, 6.365, 9.889], [0.357, 3.029, 12.545], [0.498, 1.969, 13.753], [8.921, 4.761, 14.851], [1.057, 1.199, 8.724], [6.973, 10.341, 8.736], [4.412, 6.795, 5.4], [4.245, 4.676, 7.902], [9.366, 8.758, 5.548], [4.045, 2.17, 8.485], [4.206, 4.849, 11.777], [7.913, 9.271, 6.128], [8.308, 4.665, 6.305], [7.144, 5.593, 5.501], [2.264, 9.379, 8.876], [2.134, 3.292, 12.349], [2.872, 6.86, 6.12], [5.365, 10.351, 8.378], [4.536, 6.607, 9.833], [7.734, 9.245, 7.777], [4.371, 9.513, 10.967], [6.051, 6.814, 5.915], [0.298, 2.364, 11.002], [7.751, 3.126, 6.279], [7.437, 9.43, 11.658], [0.908, 9.832, 13.094], [6.353, 3.617, 15.974], [10.391, 7.809, 11.759], [1.903, 3.441, 7.364], [8.464, 5.927, 12.55], [0.908, 4.65, 6.842], [1.741, 5.752, 11.248], [4.735, 8.892, 12.452], [0.64, 10.018, 6.859], [0.274, 8.526, 6.368], [4.538, 0.976, 7.527], [0.835, 1.041, 10.323], [1.712, 7.989, 5.73], [8.752, 9.72, 12.596], [8.755, 7.507, 19.333], [2.159, 5.698, 21.532], [9.985, 2.185, 19.179], [10.132, 2.203, 21.326], [8.428, 5.68, 17.569], [2.16, 9.199, 21.535], [4.623, 2.115, 19.278], [4.639, 5.677, 19.197], [6.513, 0.481, 15.937], [9.834, 5.739, 19.18], [0.766, 7.461, 19.673], [3.625, 9.197, 22.933], [6.29, 0.454, 21.831], [7.405, 2.206, 21.533], [4.877, 5.704, 21.349], [6.29, 7.452, 21.831], [5.977, 5.722, 17.672], [4.92, 0.451, 23.305], [10.251, 8.34, 15.137], [7.736, 3.954, 23.35], [9.93, 9.227, 19.182], [6.036, 4.026, 19.682], [0.763, 4.003, 19.571], [7.402, 9.204, 21.536], [3.232, 5.766, 17.707], [3.625, 2.197, 22.933], [8.882, 2.203, 22.914], [10.174, 7.453, 23.28], [7.734, 0.455, 23.348], [10.131, 5.702, 21.326], [3.624, 5.698, 22.931], [4.877, 9.203, 21.35], [3.513, 7.454, 19.532], [2.106, 0.366, 17.809], [2.477, 7.447, 23.349], [3.807, 9.304, 13.694], [2.477, 3.948, 23.349], [4.921, 7.449, 23.306], [1.046, 0.448, 21.814], [3.828, 1.714, 17.156], [2.111, 7.488, 18.036], [1.045, 3.948, 21.811], [3.447, 0.477, 19.414], [2.477, 0.447, 23.354], [7.28, 3.961, 18.029], [8.882, 5.702, 22.913], [1.939, 4.167, 17.81], [3.538, 3.77, 19.138], [10.176, 3.949, 23.282], [2.325, 7.601, 15.923], [10.173, 0.452, 23.281], [4.921, 3.951, 23.307], [6.034, 7.416, 19.65], [4.878, 2.204, 21.35], [6.033, 0.392, 19.728], [8.539, 9.304, 17.495], [4.637, 9.189, 19.305], [0.845, 9.213, 17.753], [2.16, 2.196, 21.535], [7.251, 7.468, 17.92], [1.045, 7.449, 21.811], [8.881, 9.202, 22.913], [7.328, 0.419, 18.07], [7.404, 5.703, 21.534], [8.779, 0.473, 19.464], [8.769, 3.926, 19.409], [7.735, 7.452, 23.348], [6.29, 3.953, 21.832], [10.13, 9.202, 21.326], [0.96, 2.126, 17.705], [0.798, 0.446, 19.625], [0.681, 5.87, 17.654], [8.659, 2.19, 17.503], [4.525, 1.929, 14.343], [1.458, 8.842, 14.794], [2.576, 1.156, 13.466], [1.53, 3.987, 15.931], [6.885, 5.62, 15.229], [0.722, 5.869, 15.17], [6.829, 7.721, 15.826], [4.809, 8.988, 15.838], [1.73, 7.198, 13.51], [-0.248, 2.666, 15.69], [6.012, 9.221, 17.842], [5.35, 2.018, 15.925], [3.404, 9.17, 17.653], [9.058, 3.215, 12.561], [8.217, 9.306, 15.138], [1.994, -0.016, 15.632], [0.305, 4.688, 13.119], [6.168, 2.157, 17.992]]}, "run_times": ["melt and quench of 2 cells with the learned potential PET-MAD, 64 runs (163 atoms): 3,437 to 7,328 s each on 4 vCPUs (AMD EPYC).", "r²SCAN relaxation, 128 runs (163 atoms): 124 to 927 s each on 16 vCPUs (AMD EPYC, Intel Xeon).", "HSE06 single point, 4 runs (163 atoms): 582 to 1,084 s each on 16 vCPUs (AMD EPYC, Intel Xeon)."]}